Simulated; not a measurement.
{"formula": "AgScTe2", "space_group": "R3m", "property": "refractive index and optical absorption", "method": {"name": "r²SCAN+rVV10 by independent particles, moved to HSE06's gap, without excitons, local fields, phonons or spin–orbit coupling", "program": "dft", "known_error": "In our tests on 54 crystals with direct gaps over 1.2 eV, it missed the refractive index measured below the gap by 3% on average, while Abbe numbers were about a quarter too high, and absorption near the edge was often only half the measured."}, "notes": ["If p, d or f levels of Te form a band edge, spin–orbit coupling mixes them, which can shrink the spread between polarisations.", "The onsets share the error of HSE06's gap. In our tests on 80 compounds of Cu or Ag, HSE06 missed the measured gap by 0.35 eV on average, and was usually too narrow.", "The remaining notes are on the crystal's structure and ground state.", "r²SCAN+rVV10 puts Cu's and Ag's filled d levels too high, so such a compound's gap is typically 0.6 to 1.1 eV too narrow, and can close.", "With spin–orbit coupling a gap in r²SCAN+rVV10 is usually too narrow, so it needn't be nearer the real one than the gap without."], "caution": "Some of these results are doubtful; see the notes after them.", "structure": {"cell": {"a": 4.229, "c": 22.278}, "sites": [["Ag", "3a", 0, 0, 0], ["Sc", "3a", 0, 0, 0.1425], ["Te", "3a", 0, 0, 0.3983], ["Te", "3a", 0, 0, 0.879]], "relaxed_in": "r²SCAN+rVV10", "starting_structure": "a calculated one from the Open Quantum Materials Database"}, "values": {"refractive_index_at_long_wavelengths": 3.1, "electronic_permittivity": 9.59, "refractive_index_at_589_nm": 4.17, "refractive_index_at_589_nm_by_polarisation": {"across c": 4.17, "along c": 4.16}, "birefringence_at_long_wavelengths": 0.046, "birefringence_at_589_nm": 0.005, "abbe_number": null, "onset_of_direct_absorption_at_1_per_μm_eV": 1.82, "onset_above_band_gap_eV": 0.89, "onset_of_direct_absorption_at_10_per_μm_eV": 2.06, "direct_absorption_at_589_nm_per_μm": 14, "efficiency_of_an_ideal_solar_cell_0.5_μm_thick_by_direct_absorption_percent": 10.8}, "ground_state": {"method": "r²SCAN+rVV10", "program": "dft", "energy_above_hull_meV_per_atom": 21, "magnetic_order": "none"}, "notes_on_the_results": {"notes": ["Every transition is moved up by 0.61 eV, which makes the least direct gap 1.81 eV, as in HSE06. The band gap in HSE06 is 0.93 eV, and without phonons nothing is absorbed between the two.", "The transition across r²SCAN+rVV10's least direct gap, at Γ, is allowed: its Kane energy 2|p|²/m is 2.02 eV, as a mean over polarisations (3.0 across c and 0.14 along c). Several states lie at each end, and the Kane energy is summed over those at one end.", "Some polarisation reaches 1 per μm at 1.81 eV, and at 2.02 eV all of them do, a spread of 0.21 eV. By axis, it is first reached at 1.81 eV across c and 2.02 eV along c.", "Up to 9 eV, the mean ε₂, smoothed, has peaks of 14 at 2.7 eV, 11 at 4.0 eV and 10 at 4.7 eV.", "Light of 589 nm lies above the direct gap, so the index there is the real part of a complex one, which we haven't tested and which can change fast with the wavelength. The mean index rises by 0.0867 from 656 to 486 nm, for an Abbe number of 36.4, which doesn't count, since the crystal absorbs at or near those wavelengths.", "Sunlight (AM1.5G) offers 51.8 mA/cm² above the band gap of 0.93 eV, of which a film 500 nm thick on a mirror, with no reflection at its front, absorbs 19.1 by direct transitions. With only the radiative loss of a perfect absorber with that gap, a film's efficiency would be 10.8%. With so indirect a gap a real film also absorbs with a phonon's help, as silicon does, and could be far more efficient.", "Spin–orbit coupling, which is left out, narrows the least direct gap by 0.32 eV, and may move the onsets by as much. A solar cell's efficiency could be far from this one.", "The remaining notes are on the crystal's structure and ground state.", "Another structure of this formula, one built by analogy with a form of AgScSe₂, in space group P-3m1, lies 17 meV per atom below the crystal."]}, "run_times": {"this_property": ["HSE06 single point with band energies (4 atoms, 196 k-points, bands at 2 k-points): 31 s on 16 vCPUs (AMD EPYC).", "HSE06 single point (4 atoms, 196 k-points): 33 s on 16 vCPUs (AMD EPYC).", "r²SCAN+rVV10 single point with independent-particle optics, 2 runs (4 atoms, 338 k-points): 21 s (1 k-point for the optics, 13 empty bands) and 13 min (27 empty bands) on 4 vCPUs (AMD EPYC).", "Together these used 72 vCPU-minutes."]}}